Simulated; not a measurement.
{"formula": "Mg2Ga2SeS4", "space_group": "P-3m1", "property": "point defect", "of": {"defect": "Li on Mg's site"}, "method": {"name": "HSE06 supercell at one k-point, with the atoms held where r²SCAN+rVV10 left them after a search in PBEsol, and corrected for its size", "program": "VASP 6.6.1, with our DFT code for the band gap and the permittivities, and pydefect 0.10.1 for the correction", "known_error": "Only two deep acceptors' levels were checked, which were 0.06 and 0.13 eV deeper than measured."}, "notes": ["Charges from +1 to −1 were calculated, in a supercell of 63 atoms whose images lie 9.9 Å apart. There, at one mean-value k-point, away from Γ, VASP relaxed nine defect structures with PBEsol, and then, with r²SCAN+rVV10, the best at each charge that the defect held. A relaxation stops, often at its first step in the second functional, once it is predicted to gain under 4 meV more in the first or 8 meV in the second, and that gain is counted. One that runs out of steps may have up to 50 meV left. The size correction (after Kumagai and Oba) uses a static permittivity of 7.3 to 10.8 by axis.", "Only the nearest neighbours are listed, so longer bonds may be left out."], "caution": "Some of these results are doubtful; see the notes after them.", "values": {"host_band_gap_eV": 1.34, "stable_charges": [0, -1], "transition_levels": [{"charges": "0/-1", "above_valence_band_eV": null, "below_conduction_band_eV": null}]}, "structure": {"cell": {"a": 3.734, "c": 15.343}, "sites": [["Mg", "2d", "1/3", "2/3", 0.1056], ["Ga", "2d", "1/3", "2/3", 0.6661], ["Se", "1a", 0, 0, 0], ["S", "2d", "1/3", "2/3", 0.3971], ["S", "2d", "1/3", "2/3", 0.8084]], "relaxed_in": "r²SCAN+rVV10", "starting_structure": "a calculated one, made by putting other elements into a structure from the Materials Project or the Crystallography Open Database and relaxing it with the learned potential PET-OMat"}, "ground_state": {"method": "r²SCAN+rVV10", "program": "our DFT code", "energy_above_hull_meV_per_atom": 42, "magnetic_order": "none"}, "notes_on_the_results": {"notes": ["VASP then ran HSE06 on two of the defect's structures and on the perfect cell, with the atoms held. Those are the states that were stable in r²SCAN or might become so, and the hybrid hasn't tested any other charge. The valence-band top is the perfect cell's highest level, moved by r²SCAN's step from its k-point to the true top, and the gap of 1.3 eV is HSE06's by our DFT code.", "A carrier is widely spread in the hybrid. In so small a cell its exchange with itself and the size correction then make its level too deep, so that isn't settled. In our tests such acceptors came out 0.15 to 0.35 eV deeper than measured.", "As the Fermi level rises through the gap, the defect's charge goes from 0 to −1. (0/−1) isn't settled, and came out 0.35 eV above the valence-band top and 0.99 eV below the conduction-band bottom. No positive state was found to be stable in the gap.", "Counting from the valence-band top, the study from r²SCAN+rVV10's energies, in the same gap, has (0/−1) shallow, about 0.16 eV from the valence-band top by a hydrogen-like model.", "At a charge of −1, it has 3 S at 2.48 Å and 3 Se at 2.71 Å, where Mg had 3 S at 2.53 Å and 3 Se at 2.70 Å. At a charge of 0, with one unpaired electron and 94% of the atoms' spin on seven Se, it has 3 S at 2.45 Å and 3 Se at 2.72 to 2.78 Å, where Mg had 3 S at 2.53 Å and 3 Se at 2.70 Å.", "At a charge of 0 a carrier has a wide orbital, which in so small a cell gains up to 0.10 eV too much by exchange with itself, so it may be bound that much less.", "The remaining notes are on the crystal's structure and ground state.", "At its size, the gap in r²SCAN+rVV10 is typically 20 to 40% too narrow, by our tests, and can be under half the real one."]}, "run_times": {"this_property": ["Our DFT code, r²SCAN single point (9 atoms, 72 k-points): 4 s on 4 vCPUs (Intel Xeon 6975P-C).", "Our DFT code, r²SCAN single point (9 atoms, 300 k-points): 3 s on 16 vCPUs (AMD EPYC).", "Our DFT code, r²SCAN single point with band energies, 3 runs (9 atoms, 144 k-points): from 10 s (bands at 4 k-points) to 38 s (bands at 95 k-points) on 4 vCPUs, summing to 61 s.", "Our DFT code, HSE06 single point (9 atoms, 98 k-points): 23 s on 16 vCPUs (Intel Xeon).", "Our DFT code, r²SCAN DFPT Γ-point phonons, permittivity and Born charges with their ground state (9 atoms, 144 k-points, 432-point k-mesh for the density and further k-points of its own for the field's response): 3.1 min on 4 vCPUs (Intel Xeon 6975P-C).", "pydefect, finite-size charge corrections, 9 runs: 1 to 4 s each on 4 vCPUs (AMD EPYC), summing to 20 s.", "Its runs, timed or not, include those on the perfect crystal, and the semilocal search for the defect's structures."]}}